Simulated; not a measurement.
{"formula": "VO2F", "space_group": "P1", "property": "Bader charges", "method": {"name": "r²SCAN, with Bader's analysis of the density", "program": "our DFT code", "known_error": "In our tests on over 100 crystals, our DFT code's and VASP's mean charges of an element differed by 0.01 e in the median, and by about 0.3 e at most, in perchlorates, where our DFT code's match a calculation with all the electrons."}, "notes": ["Sites are numbered by element in the order of the structure's list, and are given only where an element's atoms differ by 0.05 e or more.", "A Bader charge is not an oxidation state: in a salt it's usually smaller, and in an alloy it also counts how the atoms share the space.", "Our own script averages the atoms' charges, and gives any maximum of the density on a bond between two like atoms of a non-metal or metalloid to those atoms.", "The remaining notes are on the crystal's structure and ground state.", "In our tests on thirteen oxides of pentavalent V, the gap in r²SCAN was from 13% narrower than the measured one to 30% wider, and more often wider."], "values": {"mean_charges_e": {"V": 2.39, "O": -0.86, "F": -0.68}, "charges_of_unlike_sites_e": {"V1": 2.4, "V2": 2.43, "V3": 2.35, "V4": 2.38, "V5": 2.4, "V6": 2.38, "O1": -0.84, "O2": -0.87, "O3": -0.86, "O4": -0.85, "O5": -0.85, "O6": -0.81, "O7": -0.86, "O8": -0.9, "O9": -0.88, "O10": -0.88, "O11": -0.83, "O12": -0.83, "F1": -0.66, "F2": -0.67, "F3": -0.71, "F4": -0.67, "F5": -0.67, "F6": -0.68}, "mean_basin_volumes_Å3": {"V": 6.4, "O": 14.3, "F": 13.4}}, "structure": {"cell": {"a": 5.137, "b": 5.143, "c": 12.769, "alpha": 88.76, "beta": 89.17, "gamma": 60.6}, "sites": [["V", "1a", 0, 0, 0], ["V", "1a", 0.0314, 0.0326, 0.5037], ["V", "1a", 0.3372, 0.3879, 0.3372], ["V", "1a", 0.4134, 0.2498, 0.8334], ["V", "1a", 0.6733, 0.647, 0.1718], ["V", "1a", 0.7778, 0.6146, 0.6718], ["O", "1a", 0.0635, 0.5544, 0.2547], ["O", "1a", 0.0453, 0.4153, 0.7578], ["O", "1a", 0.1458, 0.2092, 0.4223], ["O", "1a", 0.2818, 0.6434, 0.4219], ["O", "1a", 0.303, 0.0918, 0.9234], ["O", "1a", 0.3949, 0.7494, 0.0933], ["O", "1a", 0.6096, 0.9781, 0.7515], ["O", "1a", 0.6373, 0.412, 0.2567], ["O", "1a", 0.7378, 0.2211, 0.9146], ["O", "1a", 0.8139, 0.2956, 0.5894], ["O", "1a", 0.8222, 0.8987, 0.0833], ["O", "1a", 0.9417, 0.7318, 0.5882], ["F", "1a", 0.1602, 0.6632, 0.9224], ["F", "1a", 0.3691, 0.8743, 0.5872], ["F", "1a", 0.4701, 0.5533, 0.7527], ["F", "1a", 0.4961, 0.9762, 0.2552], ["F", "1a", 0.72, 0.0645, 0.4226], ["F", "1a", 0.9637, 0.3276, 0.0855]], "relaxed_in": "r²SCAN", "starting_structure": "a calculated one from the Materials Project"}, "ground_state": {"method": "r²SCAN", "program": "our DFT code", "energy_above_hull_meV_per_atom": 23, "magnetic_order": "none"}, "notes_on_the_results": {"notes": ["The remaining notes are on the crystal's structure and ground state.", "Another structure of this formula, one from the Materials Project in space group Cc, lies 19 meV per atom below the crystal."]}, "run_times": {"this_property": ["Our DFT code, r²SCAN single point with Bader charges (24 atoms, 140 k-points): 42 s on 16 vCPUs (Intel Xeon)."]}}